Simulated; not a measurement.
{"formula": "Ta2PdPt", "space_group": "Cmmm", "property": "Bader charges", "method": {"name": "r²SCAN, with Bader's analysis of the density", "program": "our DFT code", "known_error": "In our tests on over 100 crystals, our DFT code's and VASP's mean charges of an element differed by 0.01 e in the median, and by about 0.3 e at most, in perchlorates, where our DFT code's match a calculation with all the electrons."}, "notes": ["A Bader charge is not an oxidation state: in a salt it's usually smaller, and in an alloy it also counts how the atoms share the space.", "Our own script averages the atoms' charges, and gives any maximum of the density on a bond between two like atoms of a non-metal or metalloid to those atoms.", "Electrons between the atoms, as in an electride, count as an atom's unless the density has a maximum there.", "The values leave out spin–orbit coupling."], "values": {"mean_charges_e": {"Ta": 1.05, "Pd": -0.83, "Pt": -1.28}, "mean_basin_volumes_Å3": {"Ta": 14.0, "Pd": 16.9, "Pt": 19.4}}, "structure": {"cell": {"a": 5.606, "b": 8.19, "c": 2.803}, "sites": [["Ta", "4e", 0.25, 0.25, 0], ["Pd", "2c", 0.5, 0, 0.5], ["Pt", "2d", 0, 0, 0.5]], "relaxed_in": "r²SCAN", "starting_structure": "a calculated one from the Alexandria database"}, "ground_state": {"method": "r²SCAN", "program": "our DFT code", "energy_above_hull_meV_per_atom": 59, "magnetic_order": "none"}, "run_times": {"this_property": ["Our DFT code, r²SCAN single point with Bader charges (4 atoms, 3,072 k-points): 28 s on 4 vCPUs (AMD EPYC)."]}}